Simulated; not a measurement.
{"formula": "SrGa2S4", "space_group": "Cccm", "property": "surface energy and band edges", "of": {"face": "(0 2 3)", "terminations": ["S (out of Ga2S2), with S at 0.48 Å, Sr at 0.70 Å, Ga2S (out of Ga2S2) at 1.44 Å and S at 1.94 Å beneath it as cut", "S (out of Ga2S2), with S at 0.48 Å, Ga2S (out of Ga2S2) at 1.45 Å and S at 1.94 Å beneath it as cut"]}, "method": {"name": "r²SCAN on a slab", "program": "dft"}, "notes": ["The cut isn't flat, but goes round some atoms.", "The cut breaks 10.5 Sr–S (3.12 to 3.16 Å) bonds per nm², for the two new faces together.", "The slab's two sides differ, so its energy and stress are their means, and any pair of numbers is in the order of the terminations.", "The slab is bare and stoichiometric. A learned potential (PET-OMat) chose its cut.", "The remaining notes are on the crystal's structure and ground state.", "A real form can lie above another if it is made at high pressure or temperature. DFT can also misrank two forms, as r²SCAN puts rutile above anatase, and hcp Co above bcc.", "The gap in r²SCAN is typically 20 to 30% too narrow, by our tests."], "caution": "Some of these results are doubtful; see the notes after them.", "values": {"mean_surface_energy_J_per_m2": null, "ionisation_energy_eV": null, "electron_affinity_eV": null}, "structure": {"cell": {"a": 6.023, "b": 10.508, "c": 10.562}, "sites": [["Sr", "4a", 0, 0, 0.25], ["Ga", "8l", 0.0012, 0.2629, 0], ["S", "8k", 0.25, 0.25, 0.1636], ["S", "8l", 0.2318, 0.9133, 0]], "relaxed_in": "r²SCAN", "starting_structure": "a calculated one from the Materials Project", "slab": {"atoms": 84, "thickness_A": 17.5, "surface_cell": {"a": 6.02, "b": 19.21, "gamma": 81.0}}}, "ground_state": {"method": "r²SCAN", "program": "dft", "energy_above_hull_meV_per_atom": 14, "magnetic_order": "none"}, "notes_on_the_results": {"notes": ["As cut, the slab has an electric field inside, from a polar cut or from charge that passes between its sides, and it wasn't relaxed. Another termination of this face needn't have one. Such a field tilts a slab's levels, and makes its energy depend on its thickness. So its figures are unreliable, and none is given as a value.", "The remaining notes are on the crystal's structure and ground state.", "The crystal lies 14 meV per atom above another structure of this formula, one from the Materials Project in space group Fddd."], "on_the_method": {"known_error": "None applies, since it gives no value."}}, "run_times": {"this_property": ["The learned potential PET-OMat, first guess at the structure, which DFT may not use (14 atoms): 11 s on 4 vCPUs (AMD EPYC).", "The learned potential PET-OMat, screening and relaxations of candidate slabs, 3 runs (at most 128 atoms): from 91 s (1 face) to 6.8 min (12 faces) on 16 vCPUs (AMD EPYC), summing to 11 min.", "r²SCAN relaxation in a fixed cell, 6 runs (cell with vacuum): from 25 s (42 atoms, 6 k-points, 4 steps) to 50 s (84 atoms, 4 k-points, 6 steps) on 16 vCPUs (AMD EPYC), summing to 3.8 min.", "r²SCAN single point, 11 runs: from 10 s (14 atoms, 72 k-points) to 5.1 min (84 atoms, 27 k-points, cell with vacuum) on 16 vCPUs (AMD EPYC), summing to 12 min.", "r²SCAN single point, 4 runs: from 18 s (14 atoms, 56 k-points) to 39 s (56 atoms, 2 k-points, cell with vacuum) on 4 vCPUs (AMD EPYC), summing to 1.9 min.", "r²SCAN single point with band energies, 3 runs (cell with vacuum): from 63 s (84 atoms, 4 k-points, bands at 12 k-points) to 1.8 min (84 atoms, 8 k-points, bands at 11 k-points) on 16 vCPUs (AMD EPYC), summing to 4.0 min.", "r²SCAN single point with band energies, 2 runs (14 atoms, bands at 1 k-point): 8 s (18 k-points) and 9 s (24 k-points) on 4 vCPUs (Intel Xeon).", "HSE06 single point with band energies (14 atoms, 18 k-points, bands at 2 k-points): 12 s on 16 vCPUs (AMD EPYC).", "HSE06 single point, 3 runs (2 k-points, cell with vacuum): from 40 s (42 atoms) to 75 s (56 atoms) on 16 vCPUs (AMD EPYC), summing to 2.9 min.", "Together these used 9.1 vCPU-hours.", "These runs were for 4 cuts of its faces together."]}}